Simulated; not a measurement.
{"formula": "C26H39Cl2N2O4Y", "space_group": "C2", "property": "relaxed structure and formation energy", "method": {"name": "r²SCAN+rVV10", "program": "dft", "known_error": "On molecular and organic crystals with hydrogen in our tests, none with a Hubbard U, it put 14 formation energies 0.1 eV per atom below their measured enthalpies, and made volumes 5% too small, on average. Its competing phases and elements may have used any of our builds. Put on one zero, their energies agreed within 0.13 meV per atom in nine of ten, but about one magnetic run in fifty ended in another state."}, "notes": ["The hull is built from a list of measured and predicted phases of these elements, in the same method. Most of those were relaxed by a learned potential and then loosely by DFT, which in a few left the potential's cell as it was.", "In our tests the cohesive energies of 22 transition metals missed by 0.4 eV per atom on average, and a compound carries its elements' errors in proportion.", "The formation energy leaves out zero-point energy, which matters with so much hydrogen.", "The cohesive energy is relative to free atoms, and not to free molecules.", "An organic compound can lie far above the hull and still keep, since its bonds change only over high barriers.", "The groups are judged by their atoms' distances, and leave out bonds to metals.", "A label such as H1 counts that element's sites, in the structure's order.", "Our list of phases has no other structure of this formula, so none was compared.", "In a crystal of molecules, the gap in r²SCAN+rVV10 was typically 35 to 45% narrower than by G₀W₀ in our tests."], "structure": {"cell": {"a": 10.975, "b": 14.415, "c": 8.368, "beta": 94.7}, "sites": [["N", "4c", 0.1003, -0.0022, 0.7699], ["H", "2a", 0, 0.6294, 0], ["H", "4c", 0.0168, 0.1875, 0.365], ["H", "4c", 0.033, 0.5208, 0.181], ["H", "4c", 0.0685, 0.2826, 0.2561], ["H", "4c", 0.0586, 0.6521, 0.3795], ["H", "4c", 0.069, 0.3765, 0.6197], ["H", "4c", 0.0956, 0.7141, 0.786], ["H", "4c", 0.0943, 0.3261, 0.9887], ["H", "4c", 0.1039, 0.9493, 0.4286], ["H", "4c", 0.1131, 0.4366, 0.2995], ["H", "4c", 0.119, 0.0897, 0.5764], ["H", "4c", 0.1204, 0.5706, 0.5211], ["H", "4c", 0.1468, 0.2809, 0.5444], ["H", "4c", 0.1629, 0.467, 0.1097], ["H", "4c", 0.2016, 0.6725, 0.4869], ["H", "4c", 0.2122, 0.2409, 0.0206], ["H", "4c", 0.2377, 0.3889, 0.8153], ["H", "4c", 0.2232, 0.6207, 0.2022], ["H", "4c", 0.2093, 0.7777, 0.2339], ["H", "4c", 0.2376, 0.4369, 0.5174], ["Y", "2a", 0, 0.067, 0], ["C", "2a", 0, 0.7044, 0], ["C", "2a", 0, 0.8999, 0], ["C", "4c", 0.013, 0.2445, 0.7142], ["C", "4c", 0.0509, 0.8492, 0.88], ["C", "4c", 0.0526, 0.7522, 0.8782], ["C", "4c", 0.1006, 0.9081, 0.7598], ["C", "4c", 0.1094, 0.3091, 0.6511], ["C", "4c", 0.1244, 0.4941, 0.2166], ["C", "4c", 0.1431, 0.6192, 0.4278], ["C", "4c", 0.1501, 0.2748, 0.9309], ["C", "4c", 0.1691, 0.0331, 0.6391], ["C", "4c", 0.1741, 0.9485, 0.5287], ["C", "4c", 0.2097, 0.3173, 0.791], ["C", "4c", 0.2053, 0.5702, 0.2953], ["O", "4c", 0.0701, 0.2039, 0.8587], ["O", "4c", 0.1487, 0.8706, 0.6326], ["Cl", "4c", 0.2065, 0.0778, 0.1786]], "relaxed_in": "r²SCAN+rVV10", "before_relaxation": {"source": "a measured one from the Crystallography Open Database", "space_group": "C2", "cell": {"a": 11.227, "b": 14.642, "c": 8.509, "beta": 94.73}, "sites": [["N", "4c", 0.1017, 0, 0.7734], ["H", "2a", 0, 0.6498, 0], ["H", "4c", 0.0068, 0.1959, 0.3594], ["H", "4c", 0.0541, 0.5189, 0.1669], ["H", "4c", 0.0549, 0.2781, 0.2627], ["H", "4c", 0.0644, 0.6346, 0.3787], ["H", "4c", 0.076, 0.364, 0.6219], ["H", "4c", 0.0846, 0.7279, 0.7994], ["H", "4c", 0.1079, 0.3168, 0.9895], ["H", "4c", 0.116, 0.9546, 0.4478], ["H", "4c", 0.117, 0.4455, 0.2794], ["H", "4c", 0.1277, 0.0825, 0.5875], ["H", "4c", 0.1303, 0.5685, 0.5021], ["H", "4c", 0.1459, 0.2778, 0.567], ["H", "4c", 0.1705, 0.4702, 0.1203], ["H", "4c", 0.1875, 0.663, 0.4652], ["H", "4c", 0.2129, 0.2451, 0.001], ["H", "4c", 0.2186, 0.3829, 0.8167], ["H", "4c", 0.219, 0.6161, 0.2128], ["H", "4c", 0.2205, 0.79, 0.2259], ["H", "4c", 0.2467, 0.4417, 0.5006], ["Y", "2a", 0, 0.0698, 0], ["C", "2a", 0, 0.7133, 0], ["C", "2a", 0, 0.9049, 0], ["C", "4c", 0.0159, 0.2434, 0.7168], ["C", "4c", 0.0496, 0.8548, 0.8819], ["C", "4c", 0.0508, 0.7596, 0.8794], ["C", "4c", 0.0992, 0.9128, 0.7644], ["C", "4c", 0.1106, 0.3058, 0.6555], ["C", "4c", 0.1298, 0.4939, 0.2065], ["C", "4c", 0.141, 0.6128, 0.4212], ["C", "4c", 0.151, 0.273, 0.9304], ["C", "4c", 0.1718, 0.0333, 0.6445], ["C", "4c", 0.1749, 0.9494, 0.5375], ["C", "4c", 0.2045, 0.3186, 0.7951], ["C", "4c", 0.2057, 0.5687, 0.2907], ["O", "4c", 0.0705, 0.2041, 0.8612], ["O", "4c", 0.1466, 0.8739, 0.639], ["Cl", "4c", 0.1984, 0.0813, 0.1804]]}}, "values": {"formation_energy_eV_per_atom": -0.296, "energy_above_hull_meV_per_atom": 178, "cohesive_energy_eV_per_atom": 4.61, "band_gap_eV": 3.03, "gap_is_direct": true, "least_direct_gap_eV": 3.03, "density_g_per_cm3": 1.52, "volume_Å3_per_atom": 8.92, "magnetic_order": "none", "covalent_groups_of_non_metals_per_formula_unit": {"C18H23N2O2": 1, "C4H8O": 2}, "dimensions_of_bonding": 0, "is_polar": true, "nearest_neighbours_Å": {"H–C": 1.08, "N–C": 1.3, "C–O": 1.34, "C–C": 1.39, "Y–C": 2.41, "Y–Cl": 2.61}, "neighbours": {"N": "2 C at 1.30 and 1.47 Å (107° apart) and 1 Y at 2.50 Å", "H1, H2, H3, H4, H5, H6, H7, H8, H9, H10, H11, H12, H13, H14, H15, H16, H17, H18, H19 and H20": "1 C at 1.08 to 1.10 Å", "Y": "1 C at 2.41 Å, 2 O at 2.46 Å, 2 N at 2.50 Å and 2 Cl at 2.61 Å [YCO₂N₂Cl₂ pentagonal bipyramid]", "C1 and C5": "1 H at 1.08 to 1.09 Å and 2 C at 1.39 to 1.40 Å (C–C–C 119 to 121°)", "C2": "2 C at 1.40 Å (117° apart) and 1 Y at 2.41 Å", "C3, C10 and C12": "2 H at 1.09 to 1.10 Å (108 to 110° apart), 1 O at 1.44 to 1.46 Å and 1 C at 1.52 to 1.54 Å (O–C–C 104 to 106°)", "C4": "3 C (2 at 1.40 and 1 at 1.46 Å)", "C6": "1 N at 1.30 Å, 1 O at 1.34 Å and 1 C at 1.46 Å", "C7 and C13": "2 H at 1.09 Å (108° apart) and 2 C at 1.52 to 1.54 Å (C–C–C 103 to 105°)", "C8 and C9": "3 H at 1.09 Å and 1 C at 1.52 to 1.53 Å", "C11": "1 H at 1.09 Å, 1 N at 1.47 Å and 2 C at 1.53 and 1.54 Å", "C14": "1 H at 1.10 Å and 3 C (1 at 1.52, 1 at 1.53 and 1 at 1.54 Å)", "O1": "2 C at 1.44 and 1.45 Å (106° apart) and 1 Y at 2.46 Å", "O2": "2 C at 1.34 and 1.46 Å (106° apart)", "Cl": "1 Y at 2.61 Å"}, "lowest_mixture_of_other_formulas": [{"formula": "CH4", "space_group": "I-43m", "share_of_atoms": 0.439, "formation_energy_eV_per_atom": -0.258, "structure_is_from": "the Materials Project"}, {"formula": "C", "share_of_atoms": 0.264}, {"formula": "NH4Cl", "space_group": "P-43m", "share_of_atoms": 0.162, "formation_energy_eV_per_atom": -0.706, "structure_is_from": "the Materials Project"}, {"formula": "Y(OH)3", "space_group": "P6_3/m", "share_of_atoms": 0.095, "formation_energy_eV_per_atom": -2.151, "structure_is_from": "the Materials Project"}, {"formula": "H2O", "space_group": "R-3", "share_of_atoms": 0.041, "formation_energy_eV_per_atom": -1.067, "structure_is_from": "the Materials Project"}], "energy_above_that_mixture_meV_per_atom": 178}, "measured": ["Measured at an unlisted temperature: a = 11.227 Å, b = 14.642 Å, c = 8.509 Å and β = 94.73° (Inorganic Chemistry, 2013; COD 4334087). The relaxed volume is 5.3% smaller. In the measured cell, the relaxed fractional coordinates put every atom but H within 0.13 Å of its measured place, and every H within 0.29 Å. A measured place of H is often rough, above all where it was found with X-rays, which hardly see H and put it too near the atom that it is bonded to."], "notes_on_the_results": {"notes": ["DFT reaches this structure both by itself and after a learned potential has taken the relaxation's first steps. No distortion of lower symmetry was looked for, except any that an order of spins or orbitals brings, so the crystal may be unstable against one.", "Its volume ends 5% smaller than in the measured structure from which it began. The calculation leaves out thermal and zero-point expansion.", "The strongest bonds, judged by their lengths, form separate YC₂₆O₄N₂H₃₉Cl₂ groups, and the shortest contact between those is H–H at 2.19 Å. Between atoms other than H it is C–C at 3.34 Å.", "The formation energy is relative to N₂ molecules, H₂ molecules, hcp Y (ferromagnetic in r²SCAN+rVV10, unlike the real metal; the moments lower that metal by about 40 meV per Y atom), graphite, O₂ molecules and Cl₂ molecules.", "No moments survive from a start with parallel spins.", "The band gap is direct, at Γ. The valence bands are as high at the zone-boundary point k = (0, 0, 0.5), to within 0.01 eV. The conduction bands are as low at a point near k = (0.25, 0, 0.19), to within 0.01 eV. Here k is in the reciprocal axes of the conventional cell."]}, "run_times": {"relaxation_and_ground_state": ["The learned potential PET-MAD, first guess at the structure, which DFT may not use (74 atoms): 49 s on 4 vCPUs (AMD EPYC).", "r²SCAN+rVV10 single point, 2 runs (74 atoms, 16 k-points, spin-polarised): 22 to 41 s each on 16 vCPUs (Intel Xeon).", "r²SCAN+rVV10 relaxation, 4 runs (74 atoms): from 34 s (12 k-points, 8 steps) to 1.9 min (16 k-points, 12 steps) on 16 vCPUs (Intel Xeon), summing to 4.0 min.", "r²SCAN+rVV10 single point with band energies, 2 runs (74 atoms, 16 k-points): 41 s (bands at 41 k-points) and 62 s (bands at 45 k-points) on 16 vCPUs (Intel Xeon).", "Together these used 1.9 vCPU-hours."]}}